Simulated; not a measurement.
{"formula": "Sc6ReO12", "space_group": "R-3", "property": "electric field gradients and quadrupole couplings", "method": {"name": "r²SCAN", "program": "dft", "known_error": "In our tests on 74 crystals, none a known magnet or with a U, 83 quadrupole couplings lay typically 10% from the measured ones, but small ones can be far off, and in four salts with nearly degenerate d orbitals Fe's Mössbauer splittings were mostly 1.6 to 3 times too large."}, "notes": ["The gradients are for atoms at rest. Vzz is the tensor's principal value of largest size. A coupling is the size of eQVzz/h, for the isotope's tabulated quadrupole moment Q (Stone, IAEA, INDC(NDS)-0833, 2021). A site's number counts its element's sites in the structure's order. The gradients are calculated with harder PAW data than usual, which can change the gradients at elements other than Re by about a tenth.", "Spin–orbit coupling is left out, which can move the gradients at and beside Re. In our tests it moved some heavy elements' by next to nothing, and Bi's in Bi₂Se₃ by over half.", "The gradients are those of the magnetic state, whose order, uneven filling of the orbitals or slight distortion can give a site a gradient or an asymmetry that the structure's symmetry forbids. Where it makes a site's atoms differ, the largest is given. An NQR line leaves out the hyperfine field of that order, which would split it.", "The remaining notes are on the crystal's structure and ground state.", "The magnetic orders were compared without spin–orbit coupling, which is strong on Re, and can change which is lowest.", "r²SCAN can choose the wrong magnetic order, or give one to a crystal that really has none."], "caution": "Some of these results are doubtful; see the notes after them.", "values": {"sites": {"Sc": {"Vzz_1e21_V_per_m2": -5.61, "asymmetry": 0.54, "isotope": "45Sc", "quadrupole_coupling_size_MHz": 29.9, "highest_NQR_line_MHz": 6.21}, "Re": {"Vzz_1e21_V_per_m2": -22.6, "asymmetry": 0.0, "Vzz_axis": "along c", "isotope": "187Re", "quadrupole_coupling_size_MHz": 1059, "highest_NQR_line_MHz": 318}, "O1": {"Vzz_1e21_V_per_m2": 2.41, "asymmetry": 0.97, "isotope": "17O", "quadrupole_coupling_size_MHz": 1.49, "highest_NQR_line_MHz": 0.396}, "O2": {"Vzz_1e21_V_per_m2": 1.89, "asymmetry": 0.59, "isotope": "17O", "quadrupole_coupling_size_MHz": 1.17, "highest_NQR_line_MHz": 0.331}}}, "structure": {"cell": {"a": 9.25, "c": 8.698}, "sites": [["Sc", "18f", 0.0329, 0.2489, 0.6401], ["Re", "3a", 0, 0, 0], ["O", "18f", 0.0243, 0.1858, 0.8818], ["O", "18f", 0.0245, 0.217, 0.3945]], "relaxed_in": "r²SCAN", "starting_structure": "a calculated one from the Materials Project"}, "ground_state": {"method": "r²SCAN", "program": "dft", "energy_above_hull_meV_per_atom": 14, "magnetic_order": "antiferromagnetic", "kind_of_order_is_decided_in_this_method": false}, "notes_on_the_results": {"notes": ["By Löwdin's projections, Re's d orbitals hold 4.58 electrons, and dxy + dx²−y² − (dxz + dyz)/2 − dz² is −0.45, with z along the axis of Vzz. These counts move charge from anions to cations, so they compare only between sites with like neighbours, and to about 0.03 electron. A positive imbalance makes Vzz more positive, but uneven p orbitals, which aren't counted, often outweigh it.", "Where the asymmetry is near 1, Vzz's sign and axis say little.", "The remaining notes are on the crystal's structure and ground state.", "The magnetic order is undecided, since the lowest states are too close to rank with confidence.", "The gap depends on the order: in r²SCAN and on the same k-points, another state, with a net moment of 1.0 μB per formula unit, has a gap that is 0.15 eV narrower.", "Without a U, the gap in r²SCAN of a compound with moments on an open d shell can be several times too narrow."]}, "run_times": {"this_property": ["r²SCAN single point with electric field gradients (38 atoms, 80 k-points, spin-polarised, 800 eV cutoff): 41 s on 16 vCPUs (Intel Xeon).", "r²SCAN single point (38 atoms, 80 k-points, spin-polarised): 48 s on 16 vCPUs (AMD EPYC).", "Together these used 24 vCPU-minutes."]}}